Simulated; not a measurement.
{"formula": "TiFeCoAl", "space_group": "F-43m", "property": "Seebeck coefficient against doping and temperature", "of": {"carriers": "electrons"}, "method": {"name": "Boltzmann equation at a constant relaxation time, on HSE06's bands with spin–orbit coupling, as our own script fitted them to its levels and r²SCAN's", "program": "The DFT code and BoltzTraP2 26.3.1", "known_error": "In our tests on 16 doped crystals with gaps under 1 eV in r²SCAN, it missed 66 measured coefficients by 20 μV/K in the median, and nine in ten by under 70."}, "notes": ["BoltzTraP2 interpolated the bands from 190 k-points that symmetry leaves distinct, and misses further points near the edges by about 2 meV.", "In an intermetallic compound of a transition metal, HSE06 can make the gap far too wide.", "Each mass is that of one parabolic band with as many electrons and the same conductivity or Seebeck coefficient.", "While one sign of carrier conducts, the coefficient depends on how the relaxation time changes with energy, and not on its length. The second set of values has scattering in proportion to the density of states, which in doped crystals missed measurements by more, nearly always falling short, and sometimes had the wrong sign.", "Doping only moves the Fermi level in the static crystal's bands, which is crude at 10²¹ per cm³. Phonon drag and polarons are left out, and whether the crystal can be so doped or so heated isn't calculated.", "The remaining notes are on the crystal's structure and ground state.", "In an intermetallic compound, boride, carbide or silicide of a transition metal, the gap in r²SCAN can be too wide as well as too narrow."], "caution": "Some of these results are doubtful; see the notes after them.", "values": {"net_doping_per_cm3": [1e+18, 1e+19, 1e+20, 1e+21], "seebeck_coefficient_microvolt_per_K": {"300 K": [-710, -512, -315, -130], "600 K": [-794, -595, -398, -206], "900 K": [-828, -648, -451, -257]}, "seebeck_coefficient_with_scattering_by_density_of_states_microvolt_per_K": {"300 K": [-673, -475, -280, -100], "600 K": [-747, -548, -350, -157], "900 K": [-689, -593, -396, -201]}, "conductivity_over_relaxation_time_1e18_per_ohm_m_s": {"300 K": [0.024, 0.24, 2.4, 22], "600 K": [0.02, 0.2, 2.0, 19], "900 K": [0.017, 0.17, 1.7, 16]}, "undoped_seebeck_coefficient_microvolt_per_K": {"900 K": 226}, "undoped_seebeck_coefficient_with_scattering_by_density_of_states_microvolt_per_K": {"900 K": 710}, "undoped_conductivity_over_relaxation_time_1e18_per_ohm_m_s": {"900 K": 0.0035}, "undoped_carriers_of_each_sign_per_cm3": {"900 K": 7.2e+16}, "fermi_level_above_the_conduction_band_bottom_eV": {"300 K": [-0.15, -0.09, -0.03, 0.05], "600 K": [-0.36, -0.24, -0.12, 0.01], "900 K": [-0.59, -0.41, -0.23, -0.04]}, "conductivity_mass_in_electron_masses": {"300 K": [1.2, 1.2, 1.2, 1.3], "600 K": [1.4, 1.4, 1.4, 1.5], "900 K": [1.6, 1.6, 1.6, 1.7]}, "seebeck_mass_in_electron_masses": {"300 K": [5.4, 5.4, 5.3, 5.0], "600 K": [5.1, 5.1, 5.1, 5.1], "900 K": [5.1, 5.2, 5.2, 5.2]}, "highest_power_factor_over_relaxation_time_1e10_W_per_m_K2_s": {"300 K": 39, "600 K": 82, "900 K": 110}, "doping_at_that_power_factor_per_cm3": {"300 K": 7e+20, "600 K": 1e+21, "900 K": 1e+21}, "seebeck_coefficient_at_that_power_factor_microvolt_per_K": {"300 K": -158, "600 K": -206, "900 K": -257}, "gap_of_these_bands_eV": 1.43}, "structure": {"cell": {"a": 5.761}, "sites": [["Ti", "4a", 0, 0, 0], ["Fe", "4c", 0.25, 0.25, 0.25], ["Co", "4d", 0.75, 0.75, 0.75], ["Al", "4b", 0.5, 0.5, 0.5]], "relaxed_in": "r²SCAN", "starting_structure": "a calculated one from the Materials Project"}, "ground_state": {"method": "r²SCAN", "program": "dft", "energy_above_hull_meV_per_atom": 0, "magnetic_order": "none"}, "notes_on_the_results": {"notes": ["The bands are r²SCAN's, corrected by a fit to HSE06's own levels at 78 k-points. Near the edges the fit misses a point that is left out of it by about 15 meV, on average.", "The bands have a gap of 1.43 eV, against a gap of 0.42 eV in r²SCAN with spin–orbit coupling.", "Within 0.3 eV of their bottom, the conduction bands have minima at Γ (one valley, shared by 2 bands) and at X (3 valleys, 0.24 eV higher). Near the valence band's top the fit misses one of HSE06's own levels by 50 meV. Valleys with a barrier of under 15 meV between them count as one.", "The undoped crystal's own electrons and holes change the coefficient by 10 μV/K or more up to 10¹⁸ per cm³ at 900 K, and the second set's often at heavier doping and lower temperature too. Those values hang on the gap, and on giving electrons and holes the same relaxation time.", "The undoped values hang on the gap, and the coefficient above all on the assumption that electrons and holes have the same relaxation time. At 900 K they hold only for a perfect crystal, since a real one's defects can outnumber so few carriers. At 300 and 600 K the gap is too wide for the sums to give them.", "The highest power factor is sought among the dopings of 10¹⁷ to 10²¹ per cm³ that give the coefficient the carriers' own sign, and leave the Fermi level within 0.5 eV of the gap. At 600 and 900 K it is still rising at one of those limits."]}, "run_times": {"this_property": ["r²SCAN+SOC single point with band energies, 6 runs (4 atoms, 7×7×7 k-mesh): from 7 s (bands at 35 k-points) to 19 s (bands at 95 k-points) on 4 vCPUs, summing to 66 s.", "Gaussian-process model of a hybrid's correction to the bands, 4 runs: 2 to 4 s each on 4 vCPUs (Intel Xeon), summing to 11 s.", "HSE06+SOC single point with band energies, 3 runs (4 atoms, 5×5×5 k-mesh, light settings): from 26 s (bands at 20 k-points) to 31 s (bands at 28 k-points) on 16 vCPUs (AMD EPYC), summing to 85 s.", "BoltzTraP2, band interpolation and Boltzmann transport (4 atoms, 14 bands, 190 irreducible k-points): 19 s on 4 vCPUs (Intel Xeon).", "BoltzTraP2, band interpolation and search for valleys (4 atoms, 14 bands, 190 irreducible k-points): 9 s on 4 vCPUs (Intel Xeon).", "Together these used 30 vCPU-minutes."]}}